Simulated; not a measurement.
{"material": "amorphous Ti₅₈Ni₃₆Y₆", "family": "amorphous metals", "design": {"base": "Ti", "second": "Y", "second_percent": 6, "third": "Ni", "third_percent": 36, "fourth": null, "fourth_percent": 0}, "nominal_atomic_percent": {"Ni": 36.0, "Ti": 58.0, "Y": 6.0}, "method": "One cell of this glass, which learned potentials quenched from the melt and DFT then relaxed. One cell's values scatter about the glass's. So fast a quench leaves more disorder than a real glass has, and the composition may really crystallise or unmix. VASP then calculated the cells in r²SCAN at one k-point, without spin. A cell counts as relaxed if no force is over 0.15 eV/Å. For the moduli, our DFT code relaxed the atoms of this cell further, to a tolerance of 0.01 eV/Å, in r²SCAN at one k-point, at VASP's volume and with spin treated as in VASP. No atom moved by more than 0.03 Å. Our DFT code then relaxed the atoms again under each of six strains, at ±1%. A cell gives no moduli if an atom then moves by over 0.15 Å. One k-point is coarse for a metal, so a finer mesh could move the moduli either way. The moduli are Voigt's averages, an upper bound. Neighbours are counted within the mean of their solid-angle shells, and their means are over the atoms. The mean bond length averages each kind of bond's median. The formation energy is from the elements' crystals and molecules, whose runs had their own cutoff and k-meshes, with no correction.", "check_against_measurements": {"summary": "Against measurements on amorphous metals, this method's mean error, and its root-mean-square error in a change, were: density 3% high and 9% (31 cases); Young's modulus 9% low and 17% (58 cases, and 2 with no value). Over amorphous materials of all sorts, they were 1% high and 2% for 50 bond lengths, and 1% high and 13% for 53 coordination numbers. No formation energy or thermal conductivity was compared. Magnetisations were compared almost only for alloys rich in Fe, Co and Ni. The spins start parallel, so a dilute alloy can keep a moment here and really be no ferromagnet, as Co₄₅Y₅₅ did, with 0.12 T. Moduli for which DFT relaxed the atoms under strain, as here, weren't compared with measurements. In those that were, a learned potential proposed how the atoms shift, which relaxes them less fully, and so gives stiffer values. So this record's method is probably further below measured moduli, on average, than that comparison shows.", "properties": {"density": {"bar": "missed, with an error in a change of 9%, against a bar of 5.5% and 80% for predicting no change", "least_change_taken_as_resolved": "10%"}, "Young's modulus": {"bar": "unchecked", "least_change_taken_as_resolved": "22%"}}}, "atoms_in_the_cell": {"Ni": 36, "Ti": 58, "Y": 6}, "density_g_per_cm3": 5.84, "youngs_modulus_gpa": 73.094, "mean_coordination": 12.3, "mean_bond_length_angstrom": 2.804, "formation_energy_ev_per_atom": -0.191, "bulk_modulus_gpa": 126.847, "shear_modulus_gpa": 26.031, "failures": [], "structure_from_the_learned_potential": {"cubic_cell_side_angstrom": 11.573, "positions_angstrom": {"Ni": [[0.293, 8.423, 6.612], [3.035, 7.077, 10.35], [5.424, 10.516, 3.062], [6.989, 7.551, 10.998], [8.234, 10.055, 6.151], [11.464, 5.366, 3.891], [4.357, 8.987, 7.009], [0.836, 9.816, 8.523], [9.669, 10.921, 0.458], [4.717, 11.454, 7.683], [3.467, 11.497, 11.221], [2.15, 0.308, 9.009], [0.462, 11.423, 1.0], [8.245, 4.338, 3.004], [8.477, 1.752, 2.937], [1.407, 5.609, 9.029], [9.472, 9.416, 3.703], [1.133, 1.74, 2.268], [9.268, 5.628, 7.439], [8.335, 8.74, 1.417], [5.256, 4.046, 0.369], [5.38, 1.633, 5.388], [5.733, 10.867, 10.224], [9.15, 3.445, 10.901], [1.027, 10.117, 3.08], [3.529, 0.078, 4.423], [2.56, 5.015, 6.679], [0.006, 6.69, 1.928], [6.0, 3.135, 7.521], [0.305, 3.81, 10.987], [10.698, 2.189, 9.484], [10.529, 8.974, 10.515], [3.354, 4.958, 1.89], [10.839, 3.288, 7.234], [2.412, 7.653, 5.558], [5.548, 0.617, 0.708]], "Ti": [[3.048, 2.619, 3.71], [3.671, 9.957, 9.163], [10.051, 1.644, 5.383], [3.758, 2.435, 1.169], [4.666, 6.299, 0.243], [2.353, 7.22, 1.865], [10.364, 0.03, 2.879], [2.727, 4.391, 10.987], [9.423, 7.005, 11.415], [4.742, 4.132, 5.629], [10.423, 4.891, 9.365], [4.587, 6.732, 6.118], [1.324, 3.317, 8.619], [7.13, 8.717, 3.575], [10.785, 10.437, 5.564], [8.119, 9.649, 10.643], [9.559, 7.637, 5.883], [9.425, 6.871, 3.08], [4.095, 5.026, 8.498], [7.402, 2.932, 4.939], [11.16, 7.499, 8.776], [6.695, 9.978, 8.243], [7.598, 11.252, 1.662], [0.39, 0.756, 7.349], [10.623, 2.888, 3.215], [10.477, 1.893, 0.592], [6.705, 5.458, 7.211], [6.86, 8.089, 6.357], [5.418, 10.531, 5.466], [0.839, 3.379, 5.332], [7.108, 6.316, 1.661], [2.215, 10.223, 6.464], [2.445, 7.546, 8.032], [4.837, 7.029, 3.221], [7.089, 5.932, 4.518], [5.409, 4.289, 2.91], [9.945, 4.7, 1.222], [8.503, 3.205, 7.732], [9.708, 9.701, 8.132], [6.931, 0.919, 7.067], [9.657, 4.613, 5.242], [5.566, 1.333, 3.061], [11.1, 11.428, 10.073], [10.839, 8.992, 1.572], [7.864, 0.007, 4.458], [2.996, 11.502, 2.018], [2.421, 5.545, 4.204], [1.083, 0.647, 4.488], [5.402, 7.472, 8.95], [0.39, 8.005, 4.188], [3.253, 9.208, 3.855], [0.31, 5.861, 6.583], [1.635, 1.61, 11.109], [8.295, 7.506, 8.711], [0.599, 6.371, 11.238], [1.124, 4.131, 1.848], [7.341, 2.914, 1.19], [9.491, 0.647, 7.749]], "Y": [[3.127, 1.828, 6.76], [4.62, 1.975, 9.747], [7.906, 1.081, 10.232], [7.043, 4.834, 10.119], [1.648, 9.382, 11.237], [5.075, 9.199, 0.746]]}}, "structure_relaxed_by_dft": {"cubic_cell_side_angstrom": 11.553, "positions_angstrom": {"Ni": [[0.569, 8.266, 6.621], [2.745, 7.582, 10.196], [5.364, 10.626, 2.984], [6.94, 7.559, 10.986], [8.385, 10.142, 6.06], [11.552, 5.517, 4.12], [4.5, 8.901, 6.966], [0.967, 9.668, 8.609], [9.615, 10.732, 0.479], [4.56, 11.377, 7.656], [3.561, 0.027, 11.129], [2.117, 0.289, 8.989], [0.249, 0.064, 1.359], [8.119, 4.367, 2.97], [8.386, 1.748, 2.868], [1.639, 5.547, 9.155], [9.365, 9.08, 3.949], [1.3, 2.152, 1.92], [9.737, 5.451, 7.604], [8.248, 8.709, 1.351], [5.152, 4.323, 0.133], [5.267, 1.56, 5.182], [5.69, 10.793, 10.065], [9.067, 3.412, 10.948], [0.881, 9.882, 2.945], [3.467, 0.165, 4.337], [2.764, 4.656, 6.948], [11.352, 6.58, 1.969], [6.176, 3.503, 7.761], [0.096, 3.522, 11.527], [10.606, 2.126, 9.548], [10.483, 8.857, 10.472], [3.484, 5.261, 1.878], [11.01, 3.148, 7.223], [2.802, 7.798, 5.307], [5.582, 0.687, 0.579]], "Ti": [[3.052, 2.734, 3.606], [3.558, 9.837, 9.183], [10.115, 1.496, 5.37], [3.994, 2.593, 1.036], [4.323, 6.447, 11.42], [2.288, 7.315, 2.072], [10.043, 11.236, 3.023], [2.384, 4.32, 11.124], [9.37, 6.95, 11.34], [4.902, 3.907, 5.773], [10.677, 4.779, 9.676], [4.929, 6.537, 6.395], [1.311, 3.207, 8.737], [7.048, 8.872, 3.326], [10.911, 10.298, 5.557], [8.062, 9.611, 10.472], [9.725, 7.416, 5.995], [9.253, 6.739, 3.142], [4.228, 5.078, 8.781], [7.485, 2.962, 4.938], [11.347, 7.432, 8.776], [6.748, 10.093, 8.035], [7.534, 11.33, 1.506], [0.257, 0.55, 7.54], [10.626, 2.661, 3.061], [10.134, 1.621, 0.591], [7.433, 5.422, 6.818], [7.069, 8.181, 6.045], [5.264, 10.452, 5.407], [0.796, 3.31, 5.036], [6.778, 6.348, 1.58], [2.264, 10.102, 6.471], [2.643, 7.361, 7.826], [4.747, 7.25, 3.429], [6.902, 5.935, 4.397], [5.279, 4.298, 3.043], [9.839, 4.668, 1.282], [8.723, 3.169, 7.82], [9.849, 9.609, 8.053], [6.607, 1.209, 7.056], [9.744, 4.481, 5.146], [5.554, 1.437, 2.937], [10.802, 11.344, 10.048], [10.686, 8.796, 1.637], [7.64, 0.102, 4.447], [2.972, 0.21, 1.897], [2.712, 5.466, 4.592], [0.999, 0.545, 4.086], [5.528, 7.673, 9.013], [0.461, 7.863, 4.282], [3.077, 9.459, 3.654], [0.496, 5.584, 6.733], [1.512, 1.483, 11.09], [8.386, 7.482, 8.526], [0.633, 6.511, 11.348], [1.263, 4.528, 2.227], [7.193, 3.052, 1.153], [9.184, 0.475, 7.67]], "Y": [[2.85, 1.691, 6.568], [4.431, 2.038, 9.555], [7.662, 1.15, 10.146], [7.111, 4.955, 10.002], [1.503, 9.662, 11.476], [5.027, 9.237, 0.693]]}}, "run_times": ["tight r²SCAN relaxation in our DFT code, 6 runs (100 atoms): 51 to 118 s each on 16 vCPUs (AMD EPYC, Intel Xeon).", "r²SCAN relaxations in our DFT code at a strain of each sign, 16 runs (100 atoms): 82 to 333 s each on 16 vCPUs (AMD EPYC, Intel Xeon)."]}